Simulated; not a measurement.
{"formula": "Ti(SeO3)2", "space_group": "P2_1/c", "property": "large polarons", "method": {"name": "r²SCAN, by Fröhlich's model and Feynman's solution of it, from the band masses, the Born charges and the vibrations at Γ", "program": "dft", "known_error": "In our tests on six simple semiconductors and halides, the electrons' coupling lay within 20% of the value that follows from measurements in five (listed by Devreese, arXiv:cond-mat/0004497) and was half of it in CuCl (whose measured phonon we took from memory), and holes, edges of d or f bands and compounds of Pb, Bi or Po weren't tested."}, "notes": ["Spin–orbit coupling is left out. Where an edge is made of the levels of Se, other than s levels, it can change that carrier's mass severalfold, and the other values change with the mass.", "Masses are in electron masses, at the polar phonons' energy from each band edge, and α is the Fröhlich coupling. The model leaves out short-range forces, which can trap a carrier whatever its α.", "Here k is in the reciprocal vectors of the cell that is given.", "The remaining notes are on the crystal's structure and ground state.", "The gap in r²SCAN is typically 20 to 30% too narrow, by our tests."], "caution": "Some of these results are doubtful; see the notes after them.", "values": {"electron_frohlich_coupling": null, "electron_polaron_binding_meV": null, "electron_polaron_mass_m_e": null, "hole_frohlich_coupling": 6.85, "hole_polaron_binding_meV": null, "hole_polaron_mass_m_e": null, "mean_longitudinal_polar_phonon_meV": 69}, "structure": {"cell": {"a": 4.772, "b": 8.333, "c": 6.846, "beta": 110.92}, "sites": [["Ti", "2a", 0, 0, 0], ["Se", "4e", 0.3655, 0.1419, 0.6786], ["O", "4e", 0.1003, 0.053, 0.7526], ["O", "4e", 0.26, 0.1615, 0.1715], ["O", "4e", 0.3342, 0.6538, 0.5931]], "relaxed_in": "r²SCAN", "starting_structure": "a measured one from the Crystallography Open Database"}, "ground_state": {"method": "r²SCAN", "program": "dft", "energy_above_hull_meV_per_atom": 0, "magnetic_order": "none"}, "notes_on_the_results": {"notes": ["ε∞ is 4.40 and ε₀ is 26.8, and 1/ε∞ − 1/ε₀, as a mean over directions, is 0.190. The longitudinal polar modes that screen most lie between 38 and 111 meV.", "Electrons, at Γ: the conductivity mass is 1.3, and α uses ⟨√m⟩² = 1.2. Summed over the polar modes, α is 3.10, and with a mean phonon of 69 meV the length √(ħ/2mω) is 6.8 Å. The polaron is bound by 223 meV, and its mass is 2.5. None of these numbers for the electrons counts as a value, since in r²SCAN another valley at the zone-boundary point k = (0.5, 0.5, −0.5), or a flat stretch of the band, lies within 0.05 eV of their edge, and the model leaves that out.", "Holes, at a point near k = (0, 0, 0.4): the conductivity mass is 4.5, and α uses ⟨√m⟩² = 5.7. Summed over the polar modes, α is 6.85, and with a mean phonon of 68 meV the length √(ħ/2mω) is 3.1 Å. The polaron is bound by 538 meV, and its mass is 85. With the band's anisotropy, the coupling adds to the polaron's mass, to first order, as α = 8.18 would in a round band. By direction and band, the masses run from about 2.9 to 27 or more, so one mass stands for them only roughly. The polaron's binding and mass count as no value, since so strongly coupled a carrier may well trap itself and hop, which a large polaron's model doesn't describe. Many carriers would lie further from the edge than the band was followed, so the conductivity mass and the polaron's mass are rough. At Γ the valence bands are within 0.03 eV of this edge, which a parabola with that conductivity mass wouldn't be, so the holes' values are rough.", "Each band within 0.12 eV of an edge is calculated out to 0.4 Å⁻¹ from it, and interpolated smoothly between the calculated directions. The conductivity mass is from the carriers' mean squared speed in those bands, by Boltzmann's weights. Their kT is set to two fifths of the phonons' energy, so that a parabolic band's current would be carried at that energy.", "For the coupling and the range of masses, a band is taken as a parabola in each direction, which understates α and the polaron's mass where it flattens further out. Where it doesn't reach the phonons' energy, the parabola is fitted where it comes nearest to that, and is rough. In the coupling, a split-off band counts by its Boltzmann factor at 300 K, or is left out if it's over 0.04 eV away and flat in some direction. A polaron's mass is the conductivity mass times the factor that Feynman's whole solution gives for the ellipsoid that best fits its band."]}, "run_times": {"this_property": ["r²SCAN DFPT Γ-point phonons, permittivity and Born charges with their ground state (18 atoms, 60 k-points, further k-points of its own for the field's response): 32 s on 16 vCPUs (AMD EPYC).", "r²SCAN single point with band energies, 2 runs (18 atoms, 40 k-points): 10 s (bands at 105 k-points) and 13 s (bands at 196 k-points) on 16 vCPUs (AMD EPYC).", "r²SCAN single point with band energies, 3 runs (18 atoms, 40 k-points): from 11 s (bands at 14 k-points) to 15 s (bands at 29 k-points) on 4 vCPUs (AMD EPYC), summing to 40 s.", "Together these used 17 vCPU-minutes."]}}